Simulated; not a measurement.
{"material": "Zn₀.₈₁₂₅Mg₀.₁₈₇₅S₀.₀₆₂₅Se₀.₉₃₇₅/Ge₀.₉₃₇₅Sn₀.₀₆₂₅ on GaAs(110)", "family": "junctions between semiconductors of different families", "design": {"substrate": "GaAs", "face": "110", "first": "Zn0.8125Mg0.1875S0.0625Se0.9375", "second": "Ge0.9375Sn0.0625"}, "junction": "Zn₀.₈₁₂₅Mg₀.₁₈₇₅S₀.₀₆₂₅Se₀.₉₃₇₅/Ge₀.₉₃₇₅Sn₀.₀₆₂₅ on GaAs(110)", "substrate": "GaAs", "face": "110", "method": "VASP. Each layer is strained to the substrate's lattice and relaxed in r²SCAN+rVV10. Its band edges are HSE06's, plus the shift that spin–orbit coupling gives the valence edge in r²SCAN. A superlattice of the two, relaxed in r²SCAN, lines them up. An alloy's conduction edge is the centre of its lowest unfolded valley. Its valence edge comes from the centre of its cell's three top levels, split again by the standard three-band formula, with its parents' calculated splitting under this strain and the cell's own strength of spin–orbit coupling.", "check_against_measurements": {"summary": "Against 14 measured junctions between families, the barrier for holes missed by 0.38 eV on average and by up to 0.75. Ten have germanium or its tin alloy as one side, six of them from one laboratory, and all ten steps came out too large in size. Only two join a III–V to a II–VI, and both came out about 0.2 eV too small. The other two, with silicon and copper chloride, came out 0.6 eV too small, and silicon-rich layers were left out of these rules after that was seen. Ten were measured on (001), where the offset depends on the interface's make-up, and all were calculated on (110). Barriers for electrons missed by 0.34 on average, their changes were no better than predicting none, and the gaps weren't scored.", "properties": {"barrier for holes": {"bar": "missed, with values 0.38 eV off on average against a bar of 0.34, though its error in a change is 0.17 where predicting no change has 0.49", "least_change_taken_as_resolved": "0.65 eV"}}, "failed": {"barrier for electrons": "an error in a change of 0.34 eV, against a bar of 0.17 and 0.33 for predicting no change"}}, "limits": "The atoms are at rest and the interfaces abrupt. Each layer is taken as coherent and uniform, whether or not it could be grown so. This method's gaps are mostly too small, by up to about 0.3 eV in cubic III–V compounds, 0.5 in cubic II–VI ones and 0.9 in ZnO, so it can close a narrow gap that is really open. Real interfaces between families mix and dope each other, which is left out. Against the centre of the top levels in cells of 256 atoms, in r²SCAN without spin–orbit coupling, an alloy's valence edge was mostly within 0.04 eV, but up to 0.12 too low in alloys of very unlike anions, whose highest, partly localised level lay up to 0.18 above it. The small cell also mixes the valleys, so the conduction edge can lie 0.3 eV above the cell's lowest level, and is then uncertain by about 0.1.", "definition": "A barrier is the step in energy that a carrier meets in passing from the first layer into the second, as the mean of the superlattice's two interfaces. For electrons it is the second layer's conduction edge less the first's, and for holes the first layer's valence edge less the second's.", "barriers_eV": {"HSE06": {"electrons": -0.197, "holes": -1.865}, "HSE06 with spin–orbit coupling": {"electrons": -0.197, "holes": -1.857}}, "alignment_as_calculated": "of type I, with both carriers in the second layer, though its smaller barrier is near enough to zero for the method's error to change the type", "first_layer": {"material": "Zn0.8125Mg0.1875S0.0625Se0.9375", "cell": "one special quasirandom structure of 32 atoms", "unstrained_a_by_Vegards_law_A": 5.684, "mean_strain_in_plane_percent": -0.58, "strain_along_growth_axis_percent": 0.42, "mean_tensile_stress_in_plane_GPa": -0.7, "mean_bond_lengths_A": {"Mg–S": 2.431, "Mg–Se": 2.532, "Zn–S": 2.351, "Zn–Se": 2.446}, "band_gap_eV": {"HSE06": 2.648, "HSE06 with spin–orbit coupling": 2.538}, "HSE06_valleys_above_conduction_edge_eV": {"Γ": [0.0], "X": [1.2, 1.22, 1.17], "L": [1.28, 1.28, 1.2, 1.2], "Δ": [1.34, 1.36, 1.31]}, "splitting_of_top_two_valence_bands_from_its_parents_under_this_strain_eV": 0.039, "small_cells_own_highest_level_above_the_valence_edge_eV": 0.001, "structure_before_relaxing": {"cell_A": [[7.992, 0.0, 0.0], [0.0, 11.302, 0.0], [0.0, 0.0, 8.067]], "symbols": ["Zn", "Se", "Zn", "S", "Zn", "Se", "Zn", "Se", "Zn", "Se", "Zn", "Se", "Zn", "Se", "Zn", "Se", "Zn", "Se", "Mg", "Se", "Zn", "Se", "Zn", "Se", "Mg", "Se", "Mg", "Se", "Zn", "Se", "Zn", "Se"], "positions_A": [[0.0, 0.0, 1.008], [0.0, 1.413, 3.025], [1.998, 2.826, 3.025], [1.998, 4.238, 1.008], [0.0, 0.0, 5.042], [0.0, 1.413, 7.058], [1.998, 2.826, 7.058], [1.998, 4.238, 5.042], [0.0, 5.651, 1.008], [0.0, 7.064, 3.025], [1.998, 8.476, 3.025], [1.998, 9.889, 1.008], [0.0, 5.651, 5.042], [0.0, 7.064, 7.058], [1.998, 8.476, 7.058], [1.998, 9.889, 5.042], [3.996, 0.0, 1.008], [3.996, 1.413, 3.025], [5.994, 2.826, 3.025], [5.994, 4.238, 1.008], [3.996, 0.0, 5.042], [3.996, 1.413, 7.058], [5.994, 2.826, 7.058], [5.994, 4.238, 5.042], [3.996, 5.651, 1.008], [3.996, 7.064, 3.025], [5.994, 8.476, 3.025], [5.994, 9.889, 1.008], [3.996, 5.651, 5.042], [3.996, 7.064, 7.058], [5.994, 8.476, 7.058], [5.994, 9.889, 5.042]]}, "structure_after_relaxing": {"cell_A": [[7.992, 0.0, 0.0], [0.0, 11.302, 0.0], [0.0, 0.0, 8.072]], "symbols": ["Zn", "Se", "Zn", "S", "Zn", "Se", "Zn", "Se", "Zn", "Se", "Zn", "Se", "Zn", "Se", "Zn", "Se", "Zn", "Se", "Mg", "Se", "Zn", "Se", "Zn", "Se", "Mg", "Se", "Mg", "Se", "Zn", "Se", "Zn", "Se"], "positions_A": [[0.027, 0.004, 0.98], [0.058, 1.356, 3.018], [1.976, 2.851, 2.974], [1.927, 4.155, 1.006], [0.034, 0.019, 5.058], [0.021, 1.422, 7.059], [1.982, 2.866, 7.116], [2.002, 4.208, 5.05], [0.079, 5.595, 0.989], [0.057, 6.993, 3.011], [1.984, 8.484, 3.034], [2.002, 9.869, 1.002], [0.035, 5.657, 5.062], [0.024, 7.055, 7.077], [1.994, 8.495, 7.052], [1.995, 9.884, 5.048], [3.976, 0.009, 0.981], [3.926, 1.374, 3.016], [5.997, 2.822, 3.051], [6.041, 4.242, 0.962], [3.965, 0.028, 5.067], [3.98, 1.448, 7.07], [6.014, 2.822, 7.063], [5.998, 4.292, 5.111], [3.889, 5.589, 0.981], [3.938, 7.038, 3.06], [6.001, 8.497, 3.045], [5.997, 9.937, 0.956], [3.969, 5.661, 5.063], [3.993, 7.109, 7.022], [6.018, 8.487, 7.064], [6.0, 9.961, 5.112]]}}, "second_layer": {"material": "Ge0.9375Sn0.0625", "cell": "one special quasirandom structure of 32 atoms", "unstrained_a_by_Vegards_law_A": 5.705, "mean_strain_in_plane_percent": -0.95, "strain_along_growth_axis_percent": 0.6, "mean_tensile_stress_in_plane_GPa": -1.8, "mean_bond_lengths_A": {"Ge–Ge": 2.445, "Ge–Sn": 2.568}, "band_gap_eV": {"HSE06": 0.586, "HSE06 with spin–orbit coupling": 0.483}, "HSE06_valleys_above_conduction_edge_eV": {"L": [0.16, 0.18, 0.0, 0.01], "Γ": [0.06], "Δ": [0.37, 0.37, 0.26], "X": [0.48, 0.53, 0.35]}, "splitting_of_top_two_valence_bands_from_its_parents_under_this_strain_eV": 0.074, "small_cells_own_highest_level_above_the_valence_edge_eV": 0.001, "structure_before_relaxing": {"cell_A": [[7.992, 0.0, 0.0], [0.0, 11.302, 0.0], [0.0, 0.0, 8.114]], "symbols": ["Ge", "Ge", "Ge", "Ge", "Ge", "Ge", "Ge", "Ge", "Ge", "Ge", "Ge", "Ge", "Ge", "Sn", "Ge", "Ge", "Ge", "Ge", "Ge", "Ge", "Ge", "Ge", "Ge", "Ge", "Ge", "Ge", "Ge", "Ge", "Ge", "Ge", "Ge", "Sn"], "positions_A": [[0.0, 0.0, 1.014], [0.0, 1.413, 3.043], [1.998, 2.826, 3.043], [1.998, 4.238, 1.014], [0.0, 0.0, 5.071], [0.0, 1.413, 7.1], [1.998, 2.826, 7.1], [1.998, 4.238, 5.071], [0.0, 5.651, 1.014], [0.0, 7.064, 3.043], [1.998, 8.476, 3.043], [1.998, 9.889, 1.014], [0.0, 5.651, 5.071], [0.0, 7.064, 7.1], [1.998, 8.476, 7.1], [1.998, 9.889, 5.071], [3.996, 0.0, 1.014], [3.996, 1.413, 3.043], [5.994, 2.826, 3.043], [5.994, 4.238, 1.014], [3.996, 0.0, 5.071], [3.996, 1.413, 7.1], [5.994, 2.826, 7.1], [5.994, 4.238, 5.071], [3.996, 5.651, 1.014], [3.996, 7.064, 3.043], [5.994, 8.476, 3.043], [5.994, 9.889, 1.014], [3.996, 5.651, 5.071], [3.996, 7.064, 7.1], [5.994, 8.476, 7.1], [5.994, 9.889, 5.071]]}, "structure_after_relaxing": {"cell_A": [[7.992, 0.0, 0.0], [0.0, 11.302, 0.0], [0.0, 0.0, 8.116]], "symbols": ["Ge", "Ge", "Ge", "Ge", "Ge", "Ge", "Ge", "Ge", "Ge", "Ge", "Ge", "Ge", "Ge", "Sn", "Ge", "Ge", "Ge", "Ge", "Ge", "Ge", "Ge", "Ge", "Ge", "Ge", "Ge", "Ge", "Ge", "Ge", "Ge", "Ge", "Ge", "Sn"], "positions_A": [[0.003, 0.005, 1.016], [0.017, 1.43, 3.031], [2.015, 2.831, 3.028], [2.012, 4.207, 1.03], [0.086, 0.081, 5.074], [0.017, 1.43, 7.117], [1.998, 2.854, 7.117], [2.012, 4.212, 5.056], [0.013, 5.557, 1.098], [0.019, 7.028, 3.023], [2.002, 8.483, 3.04], [2.015, 9.907, 1.027], [-0.002, 5.582, 4.983], [0.014, 7.034, 7.114], [2.08, 8.564, 7.098], [2.018, 9.917, 5.055], [3.995, 0.028, 1.034], [3.981, 1.429, 3.031], [5.978, 2.808, 3.044], [5.976, 4.208, 1.03], [3.917, 0.106, 5.061], [3.981, 1.433, 7.119], [5.995, 2.832, 7.101], [5.978, 4.21, 5.055], [3.976, 5.635, 1.015], [3.981, 7.034, 3.026], [5.996, 8.401, 2.957], [5.978, 9.903, 1.037], [3.995, 5.659, 5.071], [3.973, 7.042, 7.119], [5.902, 8.483, 7.198], [5.982, 9.898, 5.059]]}}, "superlattice_before_relaxing": {"cell_A": [[7.992, 0.0, 0.0], [0.0, 11.302, 0.0], [0.0, 0.0, 32.377]], "symbols": ["Zn", "Se", "Zn", "S", "Zn", "Se", "Zn", "Se", "Zn", "Se", "Zn", "Se", "Zn", "Se", "Zn", "Se", "Zn", "Se", "Mg", "Se", "Zn", "Se", "Zn", "Se", "Mg", "Se", "Mg", "Se", "Zn", "Se", "Zn", "Se", "Zn", "Se", "Zn", "S", "Zn", "Se", "Zn", "Se", "Zn", "Se", "Zn", "Se", "Zn", "Se", "Zn", "Se", "Zn", "Se", "Mg", "Se", "Zn", "Se", "Zn", "Se", "Mg", "Se", "Mg", "Se", "Zn", "Se", "Zn", "Se", "Ge", "Ge", "Ge", "Ge", "Ge", "Ge", "Ge", "Ge", "Ge", "Ge", "Ge", "Ge", "Ge", "Sn", "Ge", "Ge", "Ge", "Ge", "Ge", "Ge", "Ge", "Ge", "Ge", "Ge", "Ge", "Ge", "Ge", "Ge", "Ge", "Ge", "Ge", "Sn", "Ge", "Ge", "Ge", "Ge", "Ge", "Ge", "Ge", "Ge", "Ge", "Ge", "Ge", "Ge", "Ge", "Sn", "Ge", "Ge", "Ge", "Ge", "Ge", "Ge", "Ge", "Ge", "Ge", "Ge", "Ge", "Ge", "Ge", "Ge", "Ge", "Ge", "Ge", "Sn"], "positions_A": [[0.027, 0.004, 0.98], [0.058, 1.356, 3.018], [1.976, 2.851, 2.974], [1.927, 4.155, 1.006], [0.034, 0.019, 5.058], [0.021, 1.422, 7.059], [1.982, 2.866, 7.116], [2.002, 4.208, 5.05], [0.079, 5.595, 0.989], [0.057, 6.993, 3.011], [1.984, 8.484, 3.034], [2.002, 9.869, 1.002], [0.035, 5.657, 5.062], [0.024, 7.055, 7.077], [1.994, 8.495, 7.052], [1.995, 9.884, 5.048], [3.976, 0.009, 0.981], [3.926, 1.374, 3.016], [5.997, 2.822, 3.051], [6.041, 4.242, 0.962], [3.965, 0.028, 5.067], [3.98, 1.448, 7.07], [6.014, 2.822, 7.063], [5.998, 4.292, 5.111], [3.889, 5.589, 0.981], [3.938, 7.038, 3.06], [6.001, 8.497, 3.045], [5.997, 9.937, 0.956], [3.969, 5.661, 5.063], [3.993, 7.109, 7.022], [6.018, 8.487, 7.064], [6.0, 9.961, 5.112], [0.027, 0.004, 9.052], [0.058, 1.356, 11.09], [1.976, 2.851, 11.046], [1.927, 4.155, 9.078], [0.034, 0.019, 13.131], [0.021, 1.422, 15.131], [1.982, 2.866, 15.188], [2.002, 4.208, 13.122], [0.079, 5.595, 9.062], [0.057, 6.993, 11.083], [1.984, 8.484, 11.106], [2.002, 9.869, 9.074], [0.035, 5.657, 13.134], [0.024, 7.055, 15.149], [1.994, 8.495, 15.125], [1.995, 9.884, 13.12], [3.976, 0.009, 9.053], [3.926, 1.374, 11.088], [5.997, 2.822, 11.123], [6.041, 4.242, 9.034], [3.965, 0.028, 13.139], [3.98, 1.448, 15.142], [6.014, 2.822, 15.135], [5.998, 4.292, 13.183], [3.889, 5.589, 9.053], [3.938, 7.038, 11.132], [6.001, 8.497, 11.117], [5.997, 9.937, 9.028], [3.969, 5.661, 13.136], [3.993, 7.109, 15.094], [6.018, 8.487, 15.136], [6.0, 9.961, 13.184], [0.003, 0.005, 17.16], [0.017, 1.43, 19.175], [2.015, 2.831, 19.173], [2.012, 4.207, 17.175], [0.086, 0.081, 21.218], [0.017, 1.43, 23.261], [1.998, 2.854, 23.262], [2.012, 4.212, 21.2], [0.013, 5.557, 17.243], [0.019, 7.028, 19.168], [2.002, 8.483, 19.185], [2.015, 9.907, 17.172], [7.99, 5.582, 21.128], [0.014, 7.034, 23.258], [2.08, 8.564, 23.243], [2.018, 9.917, 21.2], [3.995, 0.028, 17.178], [3.981, 1.429, 19.176], [5.978, 2.808, 19.188], [5.976, 4.208, 17.175], [3.917, 0.106, 21.205], [3.981, 1.433, 23.263], [5.995, 2.832, 23.245], [5.978, 4.21, 21.2], [3.976, 5.635, 17.16], [3.981, 7.034, 19.171], [5.996, 8.401, 19.102], [5.978, 9.903, 17.181], [3.995, 5.659, 21.216], [3.973, 7.042, 23.263], [5.902, 8.483, 23.342], [5.982, 9.898, 21.204], [0.003, 0.005, 25.277], [0.017, 1.43, 27.292], [2.015, 2.831, 27.289], [2.012, 4.207, 25.291], [0.086, 0.081, 29.335], [0.017, 1.43, 31.378], [1.998, 2.854, 31.378], [2.012, 4.212, 29.317], [0.013, 5.557, 25.359], [0.019, 7.028, 27.284], [2.002, 8.483, 27.301], [2.015, 9.907, 25.288], [7.99, 5.582, 29.244], [0.014, 7.034, 31.375], [2.08, 8.564, 31.359], [2.018, 9.917, 29.316], [3.995, 0.028, 25.295], [3.981, 1.429, 27.292], [5.978, 2.808, 27.305], [5.976, 4.208, 25.291], [3.917, 0.106, 29.322], [3.981, 1.433, 31.38], [5.995, 2.832, 31.362], [5.978, 4.21, 29.316], [3.976, 5.635, 25.276], [3.981, 7.034, 27.287], [5.996, 8.401, 27.218], [5.978, 9.903, 25.298], [3.995, 5.659, 29.332], [3.973, 7.042, 31.38], [5.902, 8.483, 31.459], [5.982, 9.898, 29.32]]}, "superlattice_after_relaxing": {"cell_A": [[7.992, 0.0, 0.0], [0.0, 11.302, 0.0], [0.0, 0.0, 32.377]], "symbols": ["Zn", "Se", "Zn", "S", "Zn", "Se", "Zn", "Se", "Zn", "Se", "Zn", "Se", "Zn", "Se", "Zn", "Se", "Zn", "Se", "Mg", "Se", "Zn", "Se", "Zn", "Se", "Mg", "Se", "Mg", "Se", "Zn", "Se", "Zn", "Se", "Zn", "Se", "Zn", "S", "Zn", "Se", "Zn", "Se", "Zn", "Se", "Zn", "Se", "Zn", "Se", "Zn", "Se", "Zn", "Se", "Mg", "Se", "Zn", "Se", "Zn", "Se", "Mg", "Se", "Mg", "Se", "Zn", "Se", "Zn", "Se", "Ge", "Ge", "Ge", "Ge", "Ge", "Ge", "Ge", "Ge", "Ge", "Ge", "Ge", "Ge", "Ge", "Sn", "Ge", "Ge", "Ge", "Ge", "Ge", "Ge", "Ge", "Ge", "Ge", "Ge", "Ge", "Ge", "Ge", "Ge", "Ge", "Ge", "Ge", "Sn", "Ge", "Ge", "Ge", "Ge", "Ge", "Ge", "Ge", "Ge", "Ge", "Ge", "Ge", "Ge", "Ge", "Sn", "Ge", "Ge", "Ge", "Ge", "Ge", "Ge", "Ge", "Ge", "Ge", "Ge", "Ge", "Ge", "Ge", "Ge", "Ge", "Ge", "Ge", "Sn"], "positions_A": [[0.026, -0.008, 0.891], [0.048, 1.161, 3.069], [1.979, 2.621, 3.044], [1.945, 3.958, 1.08], [0.027, -0.162, 5.113], [0.016, 1.249, 7.1], [1.981, 2.69, 7.129], [1.997, 4.038, 5.076], [0.128, 5.443, 1.076], [0.056, 6.817, 3.113], [1.982, 8.307, 3.034], [2.013, 9.801, 1.018], [0.029, 5.483, 5.146], [0.019, 6.889, 7.134], [1.99, 8.324, 7.069], [1.991, 9.705, 5.058], [3.965, 0.026, 0.929], [3.938, 1.194, 3.095], [6.002, 2.627, 3.055], [6.035, 4.094, 0.959], [3.967, -0.161, 5.123], [3.976, 1.271, 7.108], [6.006, 2.649, 7.071], [5.994, 4.112, 5.11], [3.863, 5.459, 1.023], [3.941, 6.87, 3.115], [6.005, 8.312, 3.06], [5.972, 9.871, 1.027], [3.968, 5.489, 5.118], [3.989, 6.936, 7.071], [6.012, 8.316, 7.08], [5.998, 9.773, 5.126], [0.023, -0.167, 9.094], [0.061, 1.192, 11.126], [1.977, 2.688, 11.02], [1.938, 3.996, 9.073], [0.028, -0.165, 13.161], [0.002, 1.317, 15.145], [2.0, 2.784, 15.193], [2.0, 4.035, 13.074], [0.081, 5.419, 9.097], [0.064, 6.822, 11.107], [1.986, 8.32, 11.118], [1.999, 9.7, 9.088], [0.03, 5.467, 13.143], [0.005, 6.982, 15.091], [1.996, 8.459, 15.238], [1.995, 9.711, 13.122], [3.973, -0.16, 9.091], [3.924, 1.215, 11.112], [6.0, 2.647, 11.116], [6.041, 4.072, 9.042], [3.966, -0.159, 13.144], [4.001, 1.316, 15.131], [6.001, 2.808, 15.251], [5.992, 4.119, 13.172], [3.902, 5.427, 9.104], [3.936, 6.869, 11.19], [6.005, 8.301, 11.087], [5.992, 9.769, 9.036], [3.966, 5.476, 13.192], [4.0, 6.988, 15.146], [6.006, 8.474, 15.184], [5.994, 9.793, 13.119], [0.004, 0.038, 17.288], [0.022, 1.629, 19.171], [2.01, 3.043, 19.137], [1.998, 4.293, 17.049], [0.088, 0.256, 21.196], [0.018, 1.611, 23.232], [1.998, 3.036, 23.252], [2.019, 4.384, 21.188], [0.017, 5.694, 17.212], [0.024, 7.226, 19.112], [2.006, 8.672, 19.207], [1.997, 9.939, 17.119], [7.992, 5.745, 21.06], [0.016, 7.212, 23.197], [2.081, 8.745, 23.237], [2.026, 10.102, 21.207], [4.002, 0.021, 17.262], [3.981, 1.625, 19.121], [5.988, 3.008, 19.188], [6.001, 4.3, 17.12], [3.919, 0.299, 21.162], [3.983, 1.619, 23.228], [5.999, 3.013, 23.242], [5.977, 4.381, 21.203], [3.986, 5.677, 17.257], [3.98, 7.219, 19.162], [5.995, 8.583, 19.085], [6.005, 9.938, 17.066], [3.999, 5.832, 21.195], [3.974, 7.227, 23.232], [5.904, 8.666, 23.333], [5.979, 10.076, 21.189], [0.005, 0.188, 25.239], [0.012, 1.619, 27.24], [2.016, 3.011, 27.293], [2.013, 4.39, 25.286], [0.086, 0.277, 29.271], [0.025, 1.485, 31.383], [1.987, 2.918, 31.28], [2.01, 4.437, 29.307], [0.016, 5.747, 25.317], [0.013, 7.217, 27.249], [2.005, 8.657, 27.281], [2.014, 10.088, 25.276], [7.981, 5.797, 29.225], [0.048, 7.042, 31.493], [2.064, 8.613, 31.198], [2.012, 10.121, 29.274], [3.993, 0.209, 25.253], [3.984, 1.605, 27.252], [5.974, 2.995, 27.275], [5.977, 4.399, 25.271], [3.919, 0.294, 29.288], [3.968, 1.505, 31.409], [5.999, 2.852, 31.18], [5.973, 4.416, 29.273], [3.976, 5.818, 25.235], [3.985, 7.214, 27.237], [5.991, 8.592, 27.213], [5.98, 10.09, 25.287], [3.998, 5.877, 29.292], [3.931, 7.1, 31.418], [5.91, 8.481, 31.366], [5.991, 10.076, 29.338]]}, "run_times": ["r²SCAN+rVV10 relaxation of a strained layer in VASP, 2 runs (32 atoms): 1,733 to 2,534 s each on 16 vCPUs (AMD EPYC, Intel Xeon).", "r²SCAN and HSE06 levels of a strained layer in VASP, 2 runs (32 atoms): 1,609 to 3,410 s each on 16 vCPUs (AMD EPYC, Intel Xeon).", "r²SCAN levels of a strained layer, without and with spin–orbit coupling, in VASP, 2 runs (32 atoms): 755 to 928 s each on 16 vCPUs (AMD EPYC, Intel Xeon).", "r²SCAN relaxation of the superlattice in VASP (128 atoms): 2,421 s on 60 vCPUs (Intel Xeon)."]}